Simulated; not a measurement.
{"formula": "GaSi64", "space_group": "P-43m", "property": "relaxed structure and formation energy", "method": {"name": "r²SCAN", "program": "dft", "known_error": "On alloys and other crystals with few anions or none in our tests, it missed measured formation enthalpies by 0.05 eV per atom and volumes by 1.5% on average. Its competing phases and elements may have used any of our builds. Put on one zero, their energies agreed within 0.13 meV per atom in nine of ten, but about one magnetic run in fifty ended in another state."}, "notes": ["A learned potential took the relaxation's first steps, and DFT finished it. No distortion of lower symmetry was looked for, except any that an order of spins or orbitals brings, so the crystal may be unstable against one.", "The hull is built from a list of measured and predicted phases of these elements, in the same method. Most of those were relaxed by a learned potential and then loosely by DFT, which in a few left the potential's cell as it was.", "The states at the Fermi level are averaged over about 0.1 eV.", "A label such as Si1 counts that element's sites, in the structure's order.", "The formation energy is relative to α-Ga and diamond Si.", "Our list of phases has no other structure of this formula, so none was compared."], "structure": {"cell": {"a": 10.92}, "sites": [["Ga", "1a", 0, 0, 0], ["Si", "4e", 0.1314, 0.1314, 0.1314], ["Si", "4e", 0.2556, 0.2556, 0.2556], ["Si", "4e", 0.625, 0.625, 0.625], ["Si", "4e", 0.7498, 0.7498, 0.7498], ["Si", "6f", 0.2545, 0, 0], ["Si", "6g", 0.2503, 0.5, 0.5], ["Si", "12h", 0.2504, 0.5, 0], ["Si", "12i", 0.1261, 0.1261, 0.6238], ["Si", "12i", 0.3763, 0.3763, 0.1246]], "relaxed_in": "r²SCAN", "before_relaxation": {"source": "a calculated one from the Open Quantum Materials Database", "space_group": "P-43m", "cell": {"a": 10.965}, "sites": [["Ga", "1a", 0, 0, 0], ["Si", "4e", 0.1321, 0.1321, 0.1321], ["Si", "4e", 0.2563, 0.2563, 0.2563], ["Si", "4e", 0.625, 0.625, 0.625], ["Si", "4e", 0.7498, 0.7498, 0.7498], ["Si", "6f", 0.2544, 0, 0], ["Si", "6g", 0.2503, 0.5, 0.5], ["Si", "12h", 0.2503, 0.5, 0], ["Si", "12i", 0.126, 0.126, 0.6239], ["Si", "12i", 0.3764, 0.3764, 0.1245]]}}, "values": {"formation_energy_eV_per_atom": 0.048, "energy_above_hull_meV_per_atom": 48, "cohesive_energy_eV_per_atom": 4.59, "band_gap_eV": 0.0, "states_at_fermi_level_per_eV_per_atom": 0.11, "unenhanced_sommerfeld_coefficient_mJ_per_K2_per_mol_of_atoms": 0.26, "density_g_per_cm3": 2.38, "volume_Å3_per_atom": 20.03, "magnetic_order": "none", "dimensions_of_bonding": 3, "is_polar": false, "nearest_neighbours_Å": {"Si–Si": 2.35, "Ga–Si": 2.49}, "neighbours": {"Ga": "10 Si (4 at 2.49 and 6 at 2.78 Å)", "Si1 and Si5": "4 Si at 2.35 to 2.43 Å and 1 Ga at 2.49 to 2.78 Å", "Si2, Si3, Si4, Si6, Si7, Si8 and Si9": "4 Si at 2.35 to 2.36 Å [tetrahedron]"}, "lowest_mixture_of_other_formulas": [{"formula": "Si", "share_of_atoms": 0.985}, {"formula": "Ga", "share_of_atoms": 0.015}], "energy_above_that_mixture_meV_per_atom": 48}, "notes_on_the_results": {"notes": ["No moments survive from a start with parallel spins.", "Its Fermi level lies about 0.2 eV above a gap of about 0.7 eV, with 1 electron between them for every 65 atoms."]}, "run_times": {"relaxation_and_ground_state": ["The learned potential PET-MAD, first guess at the structure, which DFT may not use (65 atoms): 13 s on 4 vCPUs (AMD EPYC).", "r²SCAN single point, 5 runs (65 atoms): from 15 s (32 k-points, light settings) to 71 s (256 k-points, spin-polarised) on 16 vCPUs (AMD EPYC), summing to 2.8 min.", "r²SCAN relaxation (65 atoms, 32 k-points, 4 steps): 18 s on 16 vCPUs (AMD EPYC).", "r²SCAN single point with band energies (65 atoms, 54 k-points, bands at 19 k-points): 36 s on 16 vCPUs (AMD EPYC).", "Together these used 60 vCPU-minutes."]}}